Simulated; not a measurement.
{"material": "amorphous Zr₀.₆Ca₀.₄O₁.₆ on InGaP₂", "family": "amorphous insulators on silicon, germanium and other cubic channels", "design": {"channel": "InGaP2", "host": "Zr", "guest": "Ca", "share": 0.4, "nitrogen": 0}, "what": "one periodic stack of amorphous Zr₀.₆Ca₀.₄O₁.₆ and InGaP₂(001), with two interfaces", "formula": "Ca20Ga24In24Zr30O92P40", "method": "A stack is periodic, with two abrupt interfaces on InGaP₂(001), and has no native oxide, interlayer, hydrogen or fixed charge. Both of the channel's faces end in Ga and In. The insulator has just enough extra anions to take the electrons of the faces' cut bonds. The channel is an unstrained, ordered cell of eight atoms, and not a random alloy. The insulator was melted and quenched between the faces by the learned potential PET-MAD, with every mass set to 25 u, under restraints that keep the channel whole, its back bonds free of anions, the anions apart and the film unpolarised. Then r²SCAN relaxed it for up to about eight steps at one k-point, with the channel's inner planes held, and lined up the two sides by the potentials at their atoms. The insulator's edges are medians over 6 cells of the glass alone, which PET-MAD quenched and r²SCAN relaxed. They are from PBE0 with 1/ε∞ of exact exchange, in one snapshot of PET-MAD's zero-point and 300 K vibrations. The channel's edges are HSE06's at r²SCAN's lattice, with the valence edge raised as spin–orbit coupling raises r²SCAN's. The code is our DFT code, but for the channel's lattice and spin–orbit shift and the glass's ε∞, which are VASP's.", "check_against_measurements": {"summary": "This method failed its check, against internal photoemission from one group on 12 channels and photoemission from seven groups on silicon. Between channels, a change in the insulator's conduction edge over the channel's valence edge was 0.68 eV off (root mean square), where 0.5 was allowed and predicting no change gives 0.70. A change of insulator was 0.69 eV off for electrons, against 0.64, and 0.87 for holes, against 0.92. Without silica, both were about twice as far off as predicting no change. Against internal photoemission, the conduction edges of insulators other than silica lay 0.5 eV too low on silicon, on average, and 0.5 eV too high on germanium. Barriers for holes were 0.7 eV too high on average, and Al₂O₃'s and HfO₂'s on silicon 0.9 to 2.3 eV too high. Nine of the alloy channels weren't compared, SiGe among them. The channel's gap, which the barrier for electrons subtracts, is unchecked, as are the density, the permittivity and the bonds.", "properties": {}}, "caveats": ["The potential feels no long-range field, and it sets where the ions near the interface end up, and so the interface's dipole. Melting eight pairs again in r²SCAN moved their mean barriers by up to 0.7 eV, and the standard errors leave that out.", "A stack has a gap if r²SCAN gives it over 0.3 eV at its one k-point. The others are averaged in, and the mean is unsound if they are the majority.", "By our own rule, a cell is partly crystallised if its cations' strongest Bragg peak is over half a perfect crystal's. Glassy ones have 0.15 to 0.4 of it, and some lie between.", "The hybrid's gaps of these glasses can miss those of real films by about 2 eV either way. Silica's is 9.9 eV against a measured 8.9 (Afanas'ev and Stesmans, 2000)."], "this_stack": {"electron_barrier_ev": 1.349, "hole_barrier_ev": 2.706, "r2scan_gap_at_one_k_point_ev": 2.032}, "mean_of_all_stacks": {"electron_barrier_ev": 1.69, "hole_barrier_ev": 2.365, "percent_with_a_gap": 100.0}, "partly_crystallised": false, "strongest_bragg_peak_of_the_cations": 0.232, "mean_atom_of_the_channel_faces": {"bonds_to_insulator_anions": 2.25, "bonds_to_insulator_cations": 0.125, "bonds_along_the_face": 0.0, "share_with_under_four_bonds": 0.062}, "largest_force_left_ev_angstrom": 0.104, "quench_ps": 13.8, "structure_from_learned_potential": {"lattice_angstrom": [[11.355, 0.0, 0.0], [0.0, 11.355, 0.0], [0.0, 0.0, 34.275]], "sites_fractional": [["Ga", 0.987, 0.0198, 0.4161], ["In", 0.2146, 0.224, 0.4263], ["Ga", 0.0074, 0.4978, 0.4049], ["In", 0.2736, 0.7828, 0.419], ["Ga", 0.4986, 0.9864, 0.4025], ["In", 0.7768, 0.2685, 0.4158], ["Ga", 0.5088, 0.4947, 0.4126], ["In", 0.7822, 0.7697, 0.4245], ["P", 0.1275, 0.3624, 0.3717], ["P", 0.3796, 0.1336, 0.374], ["P", 0.1139, 0.883, 0.3784], ["P", 0.3885, 0.631, 0.3761], ["P", 0.6166, 0.3635, 0.3739], ["P", 0.8831, 0.1314, 0.3697], ["P", 0.6272, 0.8568, 0.373], ["P", 0.8831, 0.6337, 0.3745], ["Ga", 0.0034, 0.2513, 0.3301], ["In", 0.2496, 0.0023, 0.3327], ["Ga", 0.0022, 0.7542, 0.3333], ["In", 0.2554, 0.503, 0.3324], ["Ga", 0.4967, 0.2464, 0.3312], ["In", 0.7476, 0.9975, 0.3314], ["Ga", 0.5024, 0.7477, 0.3311], ["In", 0.749, 0.5018, 0.3329], ["P", 0.1144, 0.125, 0.2899], ["P", 0.3856, 0.375, 0.2899], ["P", 0.1144, 0.625, 0.2899], ["P", 0.3856, 0.875, 0.2899], ["P", 0.6144, 0.125, 0.2899], ["P", 0.8856, 0.375, 0.2899], ["P", 0.6144, 0.625, 0.2899], ["P", 0.8856, 0.875, 0.2899], ["Ga", 0.0, 0.0, 0.2485], ["In", 0.25, 0.25, 0.2485], ["Ga", 0.0, 0.5, 0.2485], ["In", 0.25, 0.75, 0.2485], ["Ga", 0.5, 0.0, 0.2485], ["In", 0.75, 0.25, 0.2485], ["Ga", 0.5, 0.5, 0.2485], ["In", 0.75, 0.75, 0.2485], ["P", 0.1144, 0.375, 0.2071], ["P", 0.3856, 0.125, 0.2071], ["P", 0.1144, 0.875, 0.2071], ["P", 0.3856, 0.625, 0.2071], ["P", 0.6144, 0.375, 0.2071], ["P", 0.8856, 0.125, 0.2071], ["P", 0.6144, 0.875, 0.2071], ["P", 0.8856, 0.625, 0.2071], ["Ga", 0.0, 0.25, 0.1656], ["In", 0.25, 0.0, 0.1656], ["Ga", 0.0, 0.75, 0.1656], ["In", 0.25, 0.5, 0.1656], ["Ga", 0.5, 0.25, 0.1656], ["In", 0.75, 0.0, 0.1656], ["Ga", 0.5, 0.75, 0.1656], ["In", 0.75, 0.5, 0.1656], ["P", 0.1144, 0.125, 0.1242], ["P", 0.3856, 0.375, 0.1242], ["P", 0.1144, 0.625, 0.1242], ["P", 0.3856, 0.875, 0.1242], ["P", 0.6144, 0.125, 0.1242], ["P", 0.8856, 0.375, 0.1242], ["P", 0.6144, 0.625, 0.1242], ["P", 0.8856, 0.875, 0.1242], ["Ga", 0.9983, 0.0036, 0.0822], ["In", 0.2457, 0.254, 0.0809], ["Ga", 0.0018, 0.502, 0.0807], ["In", 0.2428, 0.7549, 0.0829], ["Ga", 0.499, 0.0027, 0.0845], ["In", 0.7486, 0.2527, 0.0811], ["Ga", 0.5061, 0.4961, 0.0837], ["In", 0.7539, 0.7477, 0.0813], ["P", 0.1227, 0.3878, 0.0361], ["P", 0.3857, 0.1236, 0.0426], ["P", 0.1232, 0.8939, 0.0404], ["P", 0.3837, 0.6185, 0.0448], ["P", 0.6216, 0.386, 0.0385], ["P", 0.8839, 0.1257, 0.0384], ["P", 0.6257, 0.8928, 0.0432], ["P", 0.8942, 0.6301, 0.0375], ["Ga", 0.9896, 0.2651, 0.9994], ["In", 0.2725, 0.9999, 0.9923], ["Ga", 0.024, 0.7648, 0.998], ["In", 0.2869, 0.5019, 0.9897], ["Ga", 0.5022, 0.248, 0.0027], ["In", 0.7396, 0.0288, 0.9895], ["Ga", 0.4763, 0.7808, 0.0183], ["In", 0.769, 0.4976, 0.9907], ["O", 0.2003, 0.4387, 0.9381], ["O", 0.9859, 0.5865, 0.6103], ["Zr", 0.0909, 0.7841, 0.6841], ["O", 0.7351, 0.7372, 0.4809], ["O", 0.3495, 0.8961, 0.7738], ["O", 0.8138, 0.1981, 0.4735], ["Ca", 0.6003, 0.4866, 0.7042], ["Ca", 0.5215, 0.0055, 0.9239], ["Zr", 0.7972, 0.7888, 0.6871], ["O", 0.4648, 0.0385, 0.66], ["O", 0.7703, 0.6307, 0.828], ["O", 0.8098, 0.4058, 0.6842], ["O", 0.016, 0.3125, 0.5403], ["Zr", 0.6775, 0.5612, 0.4982], ["O", 0.4286, 0.4656, 0.882], ["O", 0.1695, 0.9148, 0.9452], ["O", 0.7215, 0.6398, 0.6514], ["Ca", 0.7309, 0.2689, 0.931], ["O", 0.7881, 0.2791, 0.8647], ["Ca", 0.1095, 0.4801, 0.7737], ["O", 0.1351, 0.6723, 0.9705], ["O", 0.6683, 0.9546, 0.8684], ["Ca", 0.8699, 0.445, 0.84], ["O", 0.9497, 0.8962, 0.6686], ["O", 0.2441, 0.2853, 0.8825], ["Zr", 0.7096, 0.0146, 0.7654], ["O", 0.8185, 0.0764, 0.8069], ["O", 0.3857, 0.8508, 0.9004], ["Zr", 0.3872, 0.9559, 0.7009], ["O", 0.9857, 0.1704, 0.7024], ["Zr", 0.5491, 0.7287, 0.6432], ["O", 0.1985, 0.8086, 0.8274], ["O", 0.1107, 0.0172, 0.7842], ["O", 0.8675, 0.8075, 0.8769], ["O", 0.38, 0.8481, 0.9824], ["O", 0.2246, 0.6597, 0.8908], ["Ca", 0.4506, 0.3877, 0.607], ["O", 0.6215, 0.2608, 0.5892], ["Ca", 0.0174, 0.5184, 0.941], ["O", 0.7683, 0.1249, 0.643], ["Zr", 0.4284, 0.3222, 0.5015], ["O", 0.4735, 0.568, 0.6502], ["Zr", 0.3894, 0.7364, 0.5258], ["O", 0.0839, 0.5388, 0.5443], ["Ca", 0.144, 0.1796, 0.8311], ["O", 0.0477, 0.506, 0.8688], ["Zr", 0.2497, 0.521, 0.4635], ["O", 0.4469, 0.7849, 0.6916], ["O", 0.3124, 0.4869, 0.5171], ["Zr", 0.3858, 0.417, 0.768], ["Ca", 0.5314, 0.7581, 0.7583], ["O", 0.5756, 0.3348, 0.6609], ["O", 0.3759, 0.9287, 0.4356], ["O", 0.3916, 0.4217, 0.4453], ["O", 0.3704, 0.0321, 0.8397], ["O", 0.3495, 0.2416, 0.7992], ["Zr", 0.2359, 0.4848, 0.8747], ["O", 0.5235, 0.3398, 0.7439], ["O", 0.7242, 0.8427, 0.7927], ["Ca", 0.1529, 0.1711, 0.7376], ["Ca", 0.7505, 0.0038, 0.4836], ["O", 0.0918, 0.1777, 0.9617], ["Ca", 0.5419, 0.1869, 0.7036], ["O", 0.1996, 0.9186, 0.7054], ["O", 0.6288, 0.5469, 0.443], ["O", 0.3382, 0.2871, 0.5511], ["Ca", 0.0476, 0.7065, 0.8567], ["O", 0.9397, 0.8584, 0.9605], ["O", 0.9172, 0.3892, 0.4341], ["Zr", 0.2724, 0.7634, 0.9375], ["Zr", 0.4395, 0.04, 0.4828], ["O", 0.1138, 0.5825, 0.4341], ["Zr", 0.2489, 0.2543, 0.9408], ["Ca", 0.8854, 0.3019, 0.7423], ["Zr", 0.8644, 0.5398, 0.6512], ["O", 0.3403, 0.1077, 0.9444], ["O", 0.6792, 0.8921, 0.9533], ["O", 0.5084, 0.7713, 0.8267], ["Ca", 0.9502, 0.9495, 0.827], ["O", 0.0531, 0.1459, 0.4476], ["O", 0.582, 0.0308, 0.4477], ["Zr", 0.8415, 0.6735, 0.7776], ["O", 0.0384, 0.0486, 0.8779], ["Ca", 0.3236, 0.6058, 0.6973], ["Zr", 0.1867, 0.3804, 0.5441], ["Zr", 0.7981, 0.7811, 0.9305], ["Zr", 0.9667, 0.2957, 0.4823], ["Zr", 0.4208, 0.0822, 0.7847], ["O", 0.3051, 0.6945, 0.4737], ["O", 0.5754, 0.4121, 0.5141], ["O", 0.9851, 0.7706, 0.7931], ["O", 0.2668, 0.4778, 0.8171], ["Zr", 0.9095, 0.494, 0.5564], ["O", 0.8149, 0.9265, 0.7263], ["O", 0.6772, 0.867, 0.6554], ["O", 0.8941, 0.3658, 0.9693], ["O", 0.7217, 0.6878, 0.7315], ["O", 0.5787, 0.1765, 0.8907], ["O", 0.7482, 0.1464, 0.7257], ["Zr", 0.5297, 0.5613, 0.9174], ["O", 0.2702, 0.7129, 0.5667], ["O", 0.5308, 0.7978, 0.593], ["Ca", 0.6845, 0.7922, 0.5468], ["O", 0.3305, 0.1804, 0.4712], ["O", 0.2361, 0.4514, 0.599], ["Zr", 0.8676, 0.0606, 0.6867], ["O", 0.3985, 0.6218, 0.951], ["O", 0.4557, 0.5732, 0.748], ["O", 0.5407, 0.9859, 0.7425], ["O", 0.8528, 0.0911, 0.9414], ["O", 0.8282, 0.4164, 0.6048], ["O", 0.9043, 0.5068, 0.7752], ["O", 0.1487, 0.3649, 0.4783], ["O", 0.844, 0.6208, 0.9479], ["O", 0.2573, 0.4281, 0.731], ["Zr", 0.1639, 0.6083, 0.5957], ["O", 0.879, 0.9248, 0.4403], ["Zr", 0.0138, 0.024, 0.9329], ["Ca", 0.6962, 0.2563, 0.5289], ["O", 0.64, 0.6947, 0.9001], ["O", 0.5279, 0.1756, 0.5084], ["Zr", 0.6771, 0.7887, 0.8475], ["O", 0.5435, 0.6556, 0.5236], ["O", 0.5887, 0.1249, 0.8039], ["O", 0.0558, 0.2898, 0.7812], ["O", 0.8302, 0.4183, 0.5087], ["O", 0.3791, 0.3334, 0.9761], ["O", 0.1506, 0.7094, 0.734], ["Zr", 0.7225, 0.2936, 0.6332], ["Ca", 0.6138, 0.0121, 0.6057], ["O", 0.3497, 0.1136, 0.7306], ["O", 0.6085, 0.1566, 0.974], ["O", 0.1896, 0.6902, 0.6495], ["Ca", 0.4322, 0.2645, 0.8604], ["O", 0.7042, 0.9864, 0.5466], ["O", 0.7899, 0.6147, 0.5478], ["Zr", 0.7003, 0.1294, 0.8512], ["Zr", 0.3614, 0.8571, 0.8435], ["Zr", 0.1723, 0.8585, 0.7708], ["O", 0.417, 0.9064, 0.5196], ["O", 0.641, 0.4575, 0.9442], ["O", 0.9404, 0.6672, 0.6878]]}, "structure_after_r2scan": {"lattice_angstrom": [[11.355, 0.0, 0.0], [0.0, 11.355, 0.0], [0.0, 0.0, 34.275]], "sites_fractional": [["Ga", 0.9833, 0.0179, 0.4157], ["In", 0.2106, 0.2247, 0.4257], ["Ga", 0.0053, 0.4961, 0.4051], ["In", 0.2716, 0.7806, 0.4217], ["Ga", 0.4952, 0.9854, 0.4031], ["In", 0.772, 0.2661, 0.4156], ["Ga", 0.5037, 0.4972, 0.4124], ["In", 0.7784, 0.7666, 0.4245], ["P", 0.1245, 0.3611, 0.3714], ["P", 0.3779, 0.1341, 0.3743], ["P", 0.1131, 0.8802, 0.3793], ["P", 0.3858, 0.634, 0.376], ["P", 0.6121, 0.3627, 0.3742], ["P", 0.8806, 0.1318, 0.3695], ["P", 0.6243, 0.8562, 0.3734], ["P", 0.8822, 0.6331, 0.3744], ["Ga", 0.0016, 0.2501, 0.3298], ["In", 0.2485, 0.0, 0.3334], ["Ga", 0.0023, 0.7538, 0.3335], ["In", 0.2543, 0.5024, 0.3331], ["Ga", 0.4951, 0.245, 0.331], ["In", 0.7459, 0.9961, 0.3318], ["Ga", 0.5012, 0.7477, 0.331], ["In", 0.7474, 0.4999, 0.3336], ["P", 0.1144, 0.125, 0.2899], ["P", 0.3856, 0.375, 0.2899], ["P", 0.1144, 0.625, 0.2899], ["P", 0.3856, 0.875, 0.2899], ["P", 0.6144, 0.125, 0.2899], ["P", 0.8856, 0.375, 0.2899], ["P", 0.6144, 0.625, 0.2899], ["P", 0.8856, 0.875, 0.2899], ["Ga", 0.0, 0.0, 0.2485], ["In", 0.25, 0.25, 0.2485], ["Ga", 0.0, 0.5, 0.2485], ["In", 0.25, 0.75, 0.2485], ["Ga", 0.5, 0.0, 0.2485], ["In", 0.75, 0.25, 0.2485], ["Ga", 0.5, 0.5, 0.2485], ["In", 0.75, 0.75, 0.2485], ["P", 0.1144, 0.375, 0.2071], ["P", 0.3856, 0.125, 0.2071], ["P", 0.1144, 0.875, 0.2071], ["P", 0.3856, 0.625, 0.2071], ["P", 0.6144, 0.375, 0.2071], ["P", 0.8856, 0.125, 0.2071], ["P", 0.6144, 0.875, 0.2071], ["P", 0.8856, 0.625, 0.2071], ["Ga", 0.0, 0.25, 0.1656], ["In", 0.25, 0.0, 0.1656], ["Ga", 0.0, 0.75, 0.1656], ["In", 0.25, 0.5, 0.1656], ["Ga", 0.5, 0.25, 0.1656], ["In", 0.75, 0.0, 0.1656], ["Ga", 0.5, 0.75, 0.1656], ["In", 0.75, 0.5, 0.1656], ["P", 0.1144, 0.125, 0.1242], ["P", 0.3856, 0.375, 0.1242], ["P", 0.1144, 0.625, 0.1242], ["P", 0.3856, 0.875, 0.1242], ["P", 0.6144, 0.125, 0.1242], ["P", 0.8856, 0.375, 0.1242], ["P", 0.6144, 0.625, 0.1242], ["P", 0.8856, 0.875, 0.1242], ["Ga", 0.9969, 0.0036, 0.0824], ["In", 0.2446, 0.2537, 0.0809], ["Ga", 1.0, 0.5017, 0.0805], ["In", 0.2431, 0.7547, 0.0829], ["Ga", 0.4979, 0.0023, 0.0846], ["In", 0.7477, 0.2523, 0.0812], ["Ga", 0.504, 0.4973, 0.0836], ["In", 0.7531, 0.7476, 0.0814], ["P", 0.1167, 0.383, 0.0356], ["P", 0.38, 0.1181, 0.0425], ["P", 0.1171, 0.8895, 0.0401], ["P", 0.3804, 0.6166, 0.0438], ["P", 0.6144, 0.381, 0.0382], ["P", 0.8776, 0.1198, 0.0385], ["P", 0.6204, 0.889, 0.0428], ["P", 0.8881, 0.6254, 0.0368], ["Ga", 0.9814, 0.2572, 0.9991], ["In", 0.2619, 0.9947, 0.9923], ["Ga", 0.0166, 0.7589, 0.9982], ["In", 0.2785, 0.4957, 0.9901], ["Ga", 0.4936, 0.2424, 0.0022], ["In", 0.7303, 0.0208, 0.9896], ["Ga", 0.4724, 0.7775, 0.0158], ["In", 0.7592, 0.4887, 0.9905], ["O", 0.1903, 0.4306, 0.9383], ["O", 0.9698, 0.569, 0.6097], ["Zr", 0.0656, 0.7731, 0.6833], ["O", 0.7348, 0.7373, 0.4815], ["O", 0.3258, 0.8786, 0.7726], ["O", 0.8086, 0.192, 0.4731], ["Ca", 0.5785, 0.4715, 0.7027], ["Ca", 0.5057, 0.9975, 0.9268], ["Zr", 0.7692, 0.7739, 0.685], ["O", 0.4378, 0.0252, 0.6602], ["O", 0.7429, 0.6223, 0.8264], ["O", 0.7775, 0.3958, 0.6802], ["O", 0.0055, 0.3036, 0.5396], ["Zr", 0.6715, 0.5595, 0.4962], ["O", 0.4148, 0.4575, 0.8818], ["O", 0.1595, 0.9072, 0.9446], ["O", 0.6931, 0.6254, 0.6499], ["Ca", 0.7199, 0.2583, 0.931], ["O", 0.769, 0.2731, 0.8636], ["Ca", 0.0865, 0.4485, 0.7755], ["O", 0.1273, 0.6666, 0.9707], ["O", 0.6783, 0.9497, 0.8663], ["Ca", 0.8466, 0.4479, 0.8452], ["O", 0.9204, 0.8828, 0.6676], ["O", 0.2301, 0.2745, 0.8832], ["Zr", 0.6834, 0.0, 0.7647], ["O", 0.8009, 0.0853, 0.801], ["O", 0.3729, 0.8433, 0.8984], ["Zr", 0.3621, 0.9407, 0.7009], ["O", 0.9552, 0.1449, 0.7067], ["Zr", 0.5221, 0.7151, 0.6406], ["O", 0.1855, 0.7846, 0.8265], ["O", 0.0836, 0.9943, 0.7847], ["O", 0.8544, 0.7883, 0.8766], ["O", 0.3762, 0.8477, 0.9802], ["O", 0.2134, 0.6497, 0.8917], ["Ca", 0.4253, 0.3752, 0.6075], ["O", 0.6028, 0.2451, 0.5875], ["Ca", 0.008, 0.5113, 0.9432], ["O", 0.7475, 0.1156, 0.6406], ["Zr", 0.4196, 0.32, 0.5009], ["O", 0.4492, 0.5557, 0.6497], ["Zr", 0.3883, 0.7396, 0.5321], ["O", 0.0737, 0.53, 0.5434], ["Ca", 0.1357, 0.1511, 0.8332], ["O", 0.0332, 0.4979, 0.8711], ["Zr", 0.2463, 0.5253, 0.4657], ["O", 0.425, 0.7712, 0.6902], ["O", 0.3065, 0.477, 0.5185], ["Zr", 0.3638, 0.4054, 0.7677], ["Ca", 0.5061, 0.7425, 0.7568], ["O", 0.5493, 0.3197, 0.6589], ["O", 0.3712, 0.9292, 0.4358], ["O", 0.3855, 0.4263, 0.4454], ["O", 0.3323, 0.0208, 0.8373], ["O", 0.3387, 0.232, 0.7995], ["Zr", 0.2199, 0.474, 0.8754], ["O", 0.5006, 0.3287, 0.7424], ["O", 0.73, 0.8401, 0.7946], ["Ca", 0.1268, 0.1356, 0.7369], ["Ca", 0.7464, 0.9959, 0.4837], ["O", 0.0815, 0.1679, 0.9614], ["Ca", 0.5163, 0.1745, 0.7023], ["O", 0.1737, 0.9089, 0.705], ["O", 0.6278, 0.553, 0.4403], ["O", 0.3279, 0.2785, 0.5509], ["Ca", 0.0357, 0.6972, 0.8579], ["O", 0.9296, 0.8487, 0.9598], ["O", 0.9137, 0.3857, 0.4331], ["Zr", 0.2632, 0.7567, 0.9375], ["Zr", 0.4346, 0.0382, 0.4833], ["O", 0.1115, 0.5797, 0.4344], ["Zr", 0.2378, 0.247, 0.9416], ["Ca", 0.8636, 0.2424, 0.7577], ["Zr", 0.8397, 0.527, 0.649], ["O", 0.3301, 0.1006, 0.9445], ["O", 0.6674, 0.8829, 0.9529], ["O", 0.4986, 0.774, 0.8245], ["Ca", 0.9157, 0.9368, 0.8255], ["O", 0.0495, 0.1438, 0.447], ["O", 0.5782, 0.0271, 0.4486], ["Zr", 0.8252, 0.661, 0.7772], ["O", 0.0186, 0.0295, 0.8769], ["Ca", 0.298, 0.5929, 0.6973], ["Zr", 0.1762, 0.3706, 0.5435], ["Zr", 0.7861, 0.771, 0.9304], ["Zr", 0.9618, 0.2903, 0.481], ["Zr", 0.3985, 0.0698, 0.7843], ["O", 0.301, 0.6948, 0.4769], ["O", 0.5698, 0.4088, 0.5102], ["O", 0.9701, 0.7574, 0.7933], ["O", 0.2474, 0.4625, 0.8175], ["Zr", 0.8987, 0.4846, 0.5555], ["O", 0.7791, 0.9112, 0.7234], ["O", 0.6523, 0.8502, 0.6501], ["O", 0.8846, 0.3571, 0.9691], ["O", 0.7009, 0.6771, 0.7322], ["O", 0.5621, 0.1624, 0.8895], ["O", 0.7156, 0.1282, 0.724], ["Zr", 0.5174, 0.5517, 0.9172], ["O", 0.2525, 0.7046, 0.5666], ["O", 0.4968, 0.7689, 0.5875], ["Ca", 0.6796, 0.7827, 0.5473], ["O", 0.3281, 0.1805, 0.4698], ["O", 0.2226, 0.4417, 0.599], ["Zr", 0.8374, 0.0445, 0.6852], ["O", 0.3899, 0.6153, 0.9515], ["O", 0.4328, 0.5618, 0.7476], ["O", 0.5159, 0.9693, 0.7426], ["O", 0.8419, 0.0821, 0.9418], ["O", 0.8059, 0.4044, 0.6016], ["O", 0.8896, 0.496, 0.7807], ["O", 0.1429, 0.3615, 0.4785], ["O", 0.8307, 0.6102, 0.9473], ["O", 0.2356, 0.4186, 0.731], ["Zr", 0.1483, 0.598, 0.5951], ["O", 0.8746, 0.9228, 0.4393], ["Zr", 0.0015, 0.0124, 0.9328], ["Ca", 0.6882, 0.2573, 0.5278], ["O", 0.6258, 0.6874, 0.8995], ["O", 0.5208, 0.1738, 0.5087], ["Zr", 0.665, 0.78, 0.8475], ["O", 0.538, 0.6536, 0.5201], ["O", 0.5667, 0.1066, 0.8042], ["O", 0.0455, 0.2576, 0.7831], ["O", 0.823, 0.4145, 0.5067], ["O", 0.3706, 0.3268, 0.9757], ["O", 0.1261, 0.696, 0.7319], ["Zr", 0.7007, 0.2845, 0.6323], ["Ca", 0.5969, 0.0193, 0.6016], ["O", 0.3268, 0.0999, 0.7308], ["O", 0.5981, 0.149, 0.9733], ["O", 0.1671, 0.6819, 0.649], ["Ca", 0.4168, 0.2579, 0.8604], ["O", 0.6896, 0.9758, 0.5463], ["O", 0.7807, 0.6071, 0.5473], ["Zr", 0.6838, 0.1226, 0.8501], ["Zr", 0.3432, 0.8453, 0.8418], ["Zr", 0.1469, 0.8371, 0.7712], ["O", 0.4059, 0.9087, 0.5215], ["O", 0.6305, 0.4478, 0.9429], ["O", 0.9133, 0.6553, 0.6859]]}, "definitions": "The barrier for holes is the channel's valence edge less the insulator's, and that for electrons is the insulator's conduction edge less the channel's. By our own rule, the glass's valence edge passes over one filled level for every 20 anions, which in oxides usually puts it 0.2 to 0.7 eV under the highest, and with nitrogen can put it further. Its conduction edge passes over up to as many empty levels that are spread over fewer than ten atoms.", "run_times": ["r²SCAN and HSE06 on the channel's crystal in our DFT code (8 atoms): 85 s on 16 vCPUs (Intel Xeon).", "melt, quench and vibrations of the glass with PET-MAD, 6 runs (104 atoms): 931 to 984 s each on 4 vCPUs (Intel Xeon).", "r²SCAN relaxation of the glass in our DFT code, 6 runs (104 atoms): 106 to 472 s each on 16 vCPUs (AMD EPYC, Intel Xeon).", "levels of the glass in our DFT code, once with HSE06 and twice with dielectric-dependent PBE0, 6 runs (104 atoms): 231 to 384 s each on 16 vCPUs (AMD EPYC).", "melt and quench of the insulator on the channel with PET-MAD, 10 runs (230 atoms): 669 to 1,223 s each on 16 vCPUs (AMD EPYC, Intel Xeon).", "r²SCAN relaxation of the stack in our DFT code, 10 runs (230 atoms): 146 to 464 s each on 16 vCPUs (AMD EPYC, Intel Xeon)."]}